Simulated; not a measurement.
{"series": "Guests put into the same voids of amorphous Ni₆₀Nb₄₀, in which only the guest changes", "guest": "Ru", "host": "amorphous Ni₆₀Nb₄₀", "what": "One extra Ru atom, put in turn into each cell's roomiest void and the roomiest that lies 4.5 Å or more from that, and the lowest way that was found out of the place in which it comes to rest. That can be the site of a host atom, which it has pushed away. These are single hops, often uphill or with neighbours moving too, and not a path across the film.", "method": "Plane-wave PAW DFT in our DFT code, in neutral cells at the host's own lattice, with a Gaussian smearing of 0.1 eV and no vibrational terms. r²SCAN relaxed the atoms to about 0.025 eV/Å, and ran climbing-image elastic bands to 0.06, at the one k-point (¼, ¼, ¼) and without the program's default test that a top has only one unstable direction. Its energies are single points with a search for lower electronic states, on a shifted 2×2×2 mesh, with a smooth cutoff centred on 510 eV, and are extrapolated to no smearing. PBEsol and RPBE have the same structures, scaled to the host's volume in that functional, with no relaxation or search of their own, so a very low barrier can come out negative. They start from r²SCAN's state, or for a foreign guest from V to Ni afresh, with a moment on it.", "search": "The learned potential PET-MAD-S 1.6 let the guest fall, up to six times, to any lower state that it found within 2 Å or behind a barrier under 0.3 eV. It then pulled it in up to 16 directions until it rested in a well 2 Å or more away, and relaxed up to six of those paths. r²SCAN ran up to four of the lowest. From r²SCAN's start, another learned potential then made bands to up to 32 points around the guest, and r²SCAN ran up to three of the lowest. Where r²SCAN met a lower start, both searches proposed again from there, for up to six rounds in all. r²SCAN's lowest band from the last start that moves the guest 1.8 Å or more is given, with any that ends in a well preferred.", "definitions": "The solution energy is the cell's with the guest, less the host's and that of an atom of the guest's element. Where the host relaxed to a lower state once the guest was taken out, that state is the reference (host_settled_by_eV). The barrier is the path's top over its start, and the top over the element is the sum of those two. Any settling of the glass along the path counts in its top and end. An element's reference is its crystal, relaxed in each functional: hexagonal close-packed Ru. A rate is (kT/h) exp(−barrier/kT), with that prefactor assumed, for a guest that is already at the start. It ignores the hop back, and so is no rate of diffusion. Neighbours lie within 0.45 Å of the sum of the two covalent radii. Charges and volumes are Bader's, and are null where the program warned of unstable basins at or beside the guest, and for Be, whose charges proved erratic. Moments are Hirshfeld's, and in a host that is otherwise no magnet a small one on the cell alone may be an artefact. atoms_near lists those within 3.6 Å of the guest, by their x, y and z from it in Å. band is at the one k-point, and gives each image's distance of the guest from its start in Å, and its energy in eV. Of the other bands, an unfinished one was usually stopped as too high, so its top is no saddle, and one to no well ends under 0.05 eV below its top. band's_warnings are the program's own codes. estimated_change_at_a_relaxed_volume_eV comes from the pressures and the bulk modulus, and isn't included in any value.", "lab_check": "This missed its check. In 16 scored cases in glasses of metals alone, the main method's mean barrier was on average 48% from the measured activation energy of diffusion (Hahn et al., 1987; Dörner and Mehrer, 1991; Sharma et al., 1994; Faupel et al., 2003; Rigoni et al., 2024), and too low in all, where our mark was 20%. So these single hops' barriers and rates shouldn't be taken for those of long-range diffusion. Changes between guests in one glass were off by a mean of 0.18 eV, or 65% of their measured size, and 8 of the 8 over 0.3 eV had the right sign. Ag's mean barrier in CuZr was 32% over a doubtful measurement that we had set aside beforehand. No solution energy was checked.", "known_errors": "Sites differ, so in nitrides and carbides a case's mean solution energy has a standard error of about 0.24 eV (34% of its typical size), and its mean barrier one of 0.23 eV (18%). In other hosts those are 0.16 eV (26%) and 0.18 eV (16%). A missed path leaves a barrier too high, and a missed site leaves a solution energy too high and usually its barrier too low. A settling of the glass that no run exposed counts as binding, and leaves a solution energy too low. The later rounds of the search lowered the first round's top by over 0.1 eV in 161 of 791 voids. In 5% of hops the motion across the top is chiefly the host's, so the barrier of the guest's own step may differ. In 15 cases, a search twice as hard from another seed moved 90 solution energies by a mean of 0.24 eV (31% of their mean size): 22 down and 14 up by over 0.1 eV, and at worst by 2.0. It moved 88 barriers by a mean of 0.29 eV (22% of their mean size): 22 down and 24 up by over 0.1 eV, and at worst by 2.5. It moved those 15 cases' mean barriers by a mean of 0.16 eV (12% of their mean size). Going from the one k-point to the mesh moved 1309 barriers of voids and vacancies by a mean of 0.05 eV (5% of their mean size), and a 3×3×3 mesh then moved 16 voids' barriers by a mean of 0.02 eV (1% of their mean size). VASP's r²SCAN, on the same structures, differed from 23 barriers by a mean of 0.005 eV (0.5% of their mean size). The test of a top's order left 13 voids' barriers unchanged, 12 of them in metallic glasses. Three more, in trial cells of nitrides, gave no comparison, as the repeat found a lower start. No larger cell was tried.", "the_host": {"cells": "3 periodic cells with no surface, chosen from four or five for a low energy and no strong Bragg peak, though so small a cell can be partly ordered or demixed. Learned potentials quenched them from the melt (NEP89, under 1 GPa, at about 1, 2 and 6 K/ps). The learned PET-MAD-S 1.6 annealed each briefly and kept whichever of 580 or more local disturbances, swaps of unlike atoms among them, lowered it, and r²SCAN relaxed it to about zero stress. Such a glass can still settle further, and a deposited film can be more porous, less pure or crystalline.", "atoms_in_a_cell": {"Nb": 40, "Ni": 60}, "in_r²SCAN_without_spin": {"density_g_cm3": 8.9, "one_cell's_rough_bulk_modulus_GPa": 210, "states_at_the_Fermi_level_per_eV_and_atom": 0.9, "mean_Bader_charges_e": {"Nb": 0.94, "Ni": -0.62}}}, "over_the_voids": {"solution_energy_eV": {"count": 6, "mean": {"r²SCAN": 0.04, "PBEsol": 0.15, "RPBE": 0.08}, "r²SCAN's_range": [-0.67, 0.51], "r²SCAN's_standard_error": 0.2, "methods'_agreement_beyond_0.05_eV": {"on_each_member's_sign": {"agree": 5, "disagree": 0, "too_close_to_tell": 1}, "on_each_pair's_order": {"agree": 13, "disagree": 1, "too_close_to_tell": 1}}}, "barrier_eV": {"count": 6, "mean": {"r²SCAN": 1.41, "PBEsol": 1.43, "RPBE": 1.29}, "r²SCAN's_range": [0.78, 2.62], "r²SCAN's_standard_error": 0.28, "methods'_agreement_beyond_0.05_eV": {"on_each_member's_sign": {"agree": 6, "disagree": 0}, "on_each_pair's_order": {"agree": 14, "disagree": 0, "too_close_to_tell": 1}}}, "top_over_the_element_eV": {"count": 6, "mean": {"r²SCAN": 1.45, "PBEsol": 1.58, "RPBE": 1.37}, "r²SCAN's_range": [1.95], "r²SCAN's_standard_error": 0.17, "methods'_agreement_beyond_0.05_eV": {"on_each_member's_sign": {"agree": 6, "disagree": 0}, "on_each_pair's_order": {"agree": 13, "disagree": 0, "too_close_to_tell": 2}}}}, "voids": [{"cell": 1, "took_the_site_of_a_host_atom": "Ni", "solution_energy_eV": {"r²SCAN": -0.34, "PBEsol": -0.12, "RPBE": -0.12}, "barrier_eV": {"r²SCAN": 1.7, "PBEsol": 1.76, "RPBE": 1.53}, "top_over_the_element_eV": {"r²SCAN": 1.36, "PBEsol": 1.64, "RPBE": 1.4}, "end_over_start_eV": {"r²SCAN": 0.86, "PBEsol": 0.79, "RPBE": 0.7}, "log10_of_the_hop's_rate_per_s": {"100 °C": {"r²SCAN": -10.1, "PBEsol": -10.9, "RPBE": -7.7, "spread": 3.2}, "400 °C": {"r²SCAN": 0.4, "PBEsol": 0.0, "RPBE": 1.7, "spread": 1.7}}, "in_r²SCAN": {"start's_distance_from_the_void_Å": 1.7, "at_the_start": {"neighbours": {"Nb": {"count": 8, "shortest_Å": 2.5, "mean_Å": 2.84}, "Ni": {"count": 4, "shortest_Å": 2.37, "mean_Å": 2.65}}, "charge_e": -1.05, "volume_Å³": 17.6, "moment_μB": 0.0, "atoms_near": "Ni -0.20 -0.69 2.25; Nb -1.45 -1.42 -1.46; Nb 0.48 2.05 1.40; Nb -1.83 1.79 -0.54; Nb 1.77 -1.09 -1.71; Ni -0.34 -2.63 0.65; Ni 2.56 0.96 0.20; Ni -0.71 0.52 -2.61; Nb 2.07 -1.48 1.14; Nb 1.14 1.83 -1.87; Nb -2.70 -1.39 1.09; Ni 2.15 0.40 2.58; Nb -2.31 1.32 2.25"}, "host_atoms_displaced_over_1_Å_at_the_start": {"Ni": 1}, "rise_in_the_cell's_pressure_on_insertion_GPa": 2.32, "estimated_change_at_a_relaxed_volume_eV": {"solution_energy": -0.11, "barrier": -0.06}, "at_the_top": {"neighbours": {"Nb": {"count": 8, "shortest_Å": 2.38, "mean_Å": 2.89}, "Ni": {"count": 3, "shortest_Å": 2.43, "mean_Å": 2.64}}, "charge_e": -0.94, "volume_Å³": 17.9, "moment_μB": 0.0, "atoms_near": "Nb -1.04 2.05 -0.61; Ni 0.17 -0.08 -2.42; Nb 0.59 -2.24 -0.79; Ni 0.60 -0.97 2.18; Nb 1.32 1.70 1.35; Nb -1.82 -1.64 1.15; Nb -1.49 1.11 2.26; Ni -2.96 0.57 0.16; Ni -2.24 0.46 -2.21; Nb 1.81 1.68 -2.05; Ni -1.51 -1.87 -2.34; Nb 2.80 -0.92 -1.79; Nb 2.83 -1.65 1.13; Ni 3.40 0.76 0.14"}, "moving_most_across_the_top": "the guest", "at_the_end": {"neighbours": {"Nb": {"count": 5, "shortest_Å": 2.47, "mean_Å": 2.69}, "Ni": {"count": 6, "shortest_Å": 2.48, "mean_Å": 2.66}}, "charge_e": -0.77, "volume_Å³": 16.9, "moment_μB": 0.0}, "jump_Å": 2.53, "neighbours_left_behind": 7, "other_atoms_that_moved_over_1_Å": ["Nb 2.5"], "band": [[0.0, 0.0], [0.2, 0.26], [0.3, 0.89], [0.2, 0.98], [0.9, 1.79], [1.6, 1.48], [1.9, 1.57], [2.2, 1.69], [2.6, 1.46], [2.6, 1.06], [2.5, 0.81]], "other_bands'_tops_eV": ["2.16", "2.39 (unfinished)", "2.41 (unfinished)", "2.44 (unfinished)", "2.29 (unfinished)"], "moved_with_spin": false, "rise_in_the_cell's_pressure_from_start_to_top_GPa": 0.6}}, {"cell": 1, "solution_energy_eV": {"r²SCAN": 0.38, "PBEsol": 0.48, "RPBE": 0.45}, "barrier_eV": {"r²SCAN": 0.78, "PBEsol": 0.82, "RPBE": 0.67}, "top_over_the_element_eV": {"r²SCAN": 1.15, "PBEsol": 1.3, "RPBE": 1.12}, "end_over_start_eV": {"r²SCAN": 0.08, "PBEsol": 0.09, "RPBE": 0.02}, "log10_of_the_hop's_rate_per_s": {"100 °C": {"r²SCAN": 2.4, "PBEsol": 1.8, "RPBE": 3.9, "spread": 2.1}, "400 °C": {"r²SCAN": 7.3, "PBEsol": 7.0, "RPBE": 8.1, "spread": 1.1}}, "in_r²SCAN": {"start's_distance_from_the_void_Å": 0.6, "at_the_start": {"neighbours": {"Nb": {"count": 6, "shortest_Å": 2.51, "mean_Å": 2.93}, "Ni": {"count": 6, "shortest_Å": 2.31, "mean_Å": 2.42}}, "charge_e": -0.69, "volume_Å³": 15.8, "moment_μB": 0.0, "atoms_near": "Ni -1.22 1.11 1.62; Ni 0.30 -2.25 0.56; Ni 1.67 0.83 -1.51; Ni -0.82 0.43 -2.22; Ni 1.31 1.71 1.26; Nb -2.20 -1.12 -0.46; Ni 0.50 -1.66 -1.90; Nb -0.03 2.68 -0.72; Nb 2.60 -1.19 -0.13; Nb 1.32 -0.65 2.51; Nb -1.72 -1.36 2.40; Nb -2.58 1.91 -0.61"}, "host_atoms_displaced_over_1_Å_at_the_start": {}, "rise_in_the_cell's_pressure_on_insertion_GPa": 2.29, "estimated_change_at_a_relaxed_volume_eV": {"solution_energy": -0.1, "barrier": -0.04}, "at_the_top": {"neighbours": {"Nb": {"count": 4, "shortest_Å": 2.43, "mean_Å": 2.78}, "Ni": {"count": 6, "shortest_Å": 2.32, "mean_Å": 2.46}}, "charge_e": -0.6, "volume_Å³": 15.8, "moment_μB": 0.0}, "moving_most_across_the_top": "Ni, 2.3 Å from the guest", "at_the_end": {"neighbours": {"Nb": {"count": 6, "shortest_Å": 2.57, "mean_Å": 2.81}, "Ni": {"count": 6, "shortest_Å": 2.44, "mean_Å": 2.57}}, "charge_e": -0.73, "volume_Å³": 16.5, "moment_μB": 0.0}, "jump_Å": 2.23, "neighbours_left_behind": 5, "other_atoms_that_moved_over_1_Å": ["Ni 2.3", "Ni 1.9", "Ni 1.7", "Nb 1.5"], "band": [[0.0, 0.0], [0.2, 0.05], [0.6, 0.31], [0.9, 0.58], [1.1, 0.74], [1.4, 0.55], [1.6, 0.17], [1.7, 0.04], [1.9, 0.1], [2.1, 0.22], [2.2, 0.18]], "band's_warnings": ["neb_end_point"], "other_bands'_tops_eV": ["1.42 (unfinished)", "1.43 (unfinished)", "1.49 (unfinished)", "1.51 (unfinished)", "1.36 (unfinished)"], "moved_with_spin": false, "rise_in_the_cell's_pressure_from_start_to_top_GPa": 0.38}}, {"cell": 2, "took_the_site_of_a_host_atom": "Nb", "solution_energy_eV": {"r²SCAN": 0.45, "PBEsol": 0.53, "RPBE": 0.35}, "barrier_eV": {"r²SCAN": 1.48, "PBEsol": 1.54, "RPBE": 1.46}, "top_over_the_element_eV": {"r²SCAN": 1.93, "PBEsol": 2.07, "RPBE": 1.82}, "end_over_start_eV": {"r²SCAN": 0.35, "PBEsol": 0.35, "RPBE": 0.38}, "log10_of_the_hop's_rate_per_s": {"100 °C": {"r²SCAN": -7.1, "PBEsol": -7.9, "RPBE": -6.9, "spread": 1.0}, "400 °C": {"r²SCAN": 2.1, "PBEsol": 1.6, "RPBE": 2.2, "spread": 0.6}}, "in_r²SCAN": {"start's_distance_from_the_void_Å": 1.5, "at_the_start": {"neighbours": {"Nb": {"count": 6, "shortest_Å": 2.51, "mean_Å": 2.67}, "Ni": {"count": 6, "shortest_Å": 2.56, "mean_Å": 2.71}}, "charge_e": -0.95, "volume_Å³": 16.9, "moment_μB": 0.0}, "host_atoms_displaced_over_1_Å_at_the_start": {"Nb": 1, "Ni": 1}, "rise_in_the_cell's_pressure_on_insertion_GPa": 2.25, "estimated_change_at_a_relaxed_volume_eV": {"solution_energy": -0.1, "barrier": -0.06}, "at_the_top": {"neighbours": {"Nb": {"count": 6, "shortest_Å": 2.41, "mean_Å": 2.84}, "Ni": {"count": 6, "shortest_Å": 2.33, "mean_Å": 2.72}}, "charge_e": -0.73, "volume_Å³": 17.3, "moment_μB": 0.0, "atoms_near": "Ni -2.09 0.08 1.01; Nb 1.11 -1.51 -1.52; Nb 1.25 1.87 0.90; Ni -1.70 0.74 -1.62; Ni 2.41 -0.50 0.61; Nb 0.64 -0.13 2.75; Ni -2.33 -1.50 -0.88; Ni 2.55 1.00 -1.23; Ni 1.14 -2.33 1.63; Nb -1.34 -2.36 1.45; Nb 0.52 1.32 -2.74; Nb -1.78 2.65 0.01; Ni -0.92 -1.06 -2.91; Ni -1.10 1.85 2.50"}, "moving_most_across_the_top": "the guest", "at_the_end": {"neighbours": {"Nb": {"count": 5, "shortest_Å": 2.32, "mean_Å": 2.8}, "Ni": {"count": 8, "shortest_Å": 2.45, "mean_Å": 2.68}}, "charge_e": -0.65, "volume_Å³": 16.2, "moment_μB": 0.0}, "jump_Å": 2.73, "neighbours_left_behind": 6, "other_atoms_that_moved_over_1_Å": ["Nb 1.9", "Nb 1.6", "Ni 1.6", "Ni 1.3"], "band": [[0.0, 0.0], [0.1, 0.14], [0.2, 0.28], [0.3, 0.54], [0.5, 0.88], [0.8, 1.1], [1.0, 1.22], [1.4], [2.0, 1.06], [2.4, 0.56], [2.7, 0.28]], "other_bands'_tops_eV": ["1.44", "1.44", "2.02", "2.33 (unfinished)", "2.56 (unfinished)"], "moved_with_spin": false, "rise_in_the_cell's_pressure_from_start_to_top_GPa": 0.61}}, {"cell": 2, "took_the_site_of_a_host_atom": "Ni", "solution_energy_eV": {"r²SCAN": 0.51, "PBEsol": 0.6, "RPBE": 0.45}, "barrier_eV": {"r²SCAN": 0.85, "PBEsol": 0.86, "RPBE": 0.74}, "top_over_the_element_eV": {"r²SCAN": 1.36, "PBEsol": 1.46, "RPBE": 1.19}, "end_over_start_eV": {"r²SCAN": 0.58, "PBEsol": 0.61, "RPBE": 0.52}, "log10_of_the_hop's_rate_per_s": {"100 °C": {"r²SCAN": 1.4, "PBEsol": 1.3, "RPBE": 2.9, "spread": 1.6}, "400 °C": {"r²SCAN": 6.8, "PBEsol": 6.7, "RPBE": 7.6, "spread": 0.9}}, "in_r²SCAN": {"start's_distance_from_the_void_Å": 2.8, "at_the_start": {"neighbours": {"Nb": {"count": 8, "shortest_Å": 2.5, "mean_Å": 2.88}, "Ni": {"count": 5, "shortest_Å": 2.46, "mean_Å": 2.64}}, "charge_e": -0.96, "volume_Å³": 17.5, "moment_μB": 0.0, "atoms_near": "Ni -2.24 0.83 -0.55; Nb -1.53 -1.77 -0.87; Ni 2.00 0.25 1.47; Ni 0.58 2.14 1.15; Nb 2.09 1.35 -0.99; Nb -0.56 0.47 -2.61; Nb 0.01 -0.27 2.74; Ni -0.41 2.55 -1.16; Nb 1.86 -2.14 0.65; Ni -0.59 -2.46 1.49; Nb 1.69 -1.43 -1.95; Nb -2.55 -0.13 1.53; Nb -1.74 2.88 1.05"}, "host_atoms_displaced_over_1_Å_at_the_start": {"Ni": 2}, "rise_in_the_cell's_pressure_on_insertion_GPa": 2.26, "estimated_change_at_a_relaxed_volume_eV": {"solution_energy": -0.1, "barrier": -0.03}, "at_the_top": {"neighbours": {"Nb": {"count": 6, "shortest_Å": 2.39, "mean_Å": 2.68}, "Ni": {"count": 4, "shortest_Å": 2.3, "mean_Å": 2.54}}, "charge_e": -0.97, "volume_Å³": 17.0, "moment_μB": 0.0, "atoms_near": "Ni -1.54 1.71 0.06; Nb 1.71 -1.46 0.83; Nb 1.34 -0.52 -2.00; Ni 1.48 1.00 1.80; Nb -2.29 -0.88 -0.71; Ni -1.16 -1.70 1.69; Ni -0.46 -2.60 -0.47; Nb 1.53 2.28 -0.81; Nb -0.72 0.67 2.69; Nb -1.01 1.36 -2.45; Ni 0.06 2.91 1.24; Ni 3.26 0.56 0.18"}, "moving_most_across_the_top": "Ni, 2.3 Å from the guest", "at_the_end": {"neighbours": {"Nb": {"count": 6, "shortest_Å": 2.53, "mean_Å": 2.68}, "Ni": {"count": 5, "shortest_Å": 2.44, "mean_Å": 2.61}}, "charge_e": -1.0, "volume_Å³": 17.1, "moment_μB": 0.0}, "jump_Å": 2.34, "neighbours_left_behind": 7, "other_atoms_that_moved_over_1_Å": ["Ni 2.4", "Nb 1.9", "Ni 1.8", "Nb 1.0"], "band": [[0.0, 0.0], [0.4, 0.28], [0.8, 0.59], [1.1, 0.91], [1.4, 0.7], [1.7, 0.74], [1.9, 0.71], [1.9, 0.81], [2.1, 0.69], [2.3, 0.52], [2.3, 0.44]], "other_bands'_tops_eV": ["1.16", "2.20 (unfinished)", "2.43 (unfinished)"], "moved_with_spin": false, "rise_in_the_cell's_pressure_from_start_to_top_GPa": 0.32}}, {"cell": 3, "took_the_site_of_a_host_atom": "Ni", "solution_energy_eV": {"PBEsol": 0.04, "RPBE": -0.01}, "barrier_eV": {"PBEsol": 0.92, "RPBE": 0.83}, "top_over_the_element_eV": {"PBEsol": 0.96, "RPBE": 0.81}, "end_over_start_eV": {"PBEsol": 0.6, "RPBE": 0.57}, "log10_of_the_hop's_rate_per_s": {"100 °C": {"r²SCAN": -0.9, "PBEsol": 0.5, "RPBE": 1.7, "spread": 2.6}, "400 °C": {"r²SCAN": 5.5, "PBEsol": 6.3, "RPBE": 7.0, "spread": 1.5}}, "in_r²SCAN": {"start's_distance_from_the_void_Å": 2.0, "at_the_start": {"neighbours": {"Nb": {"count": 5, "shortest_Å": 2.4, "mean_Å": 2.92}, "Ni": {"count": 8, "shortest_Å": 2.44, "mean_Å": 2.62}}, "charge_e": -0.63, "volume_Å³": 16.2, "moment_μB": 0.0}, "host_atoms_displaced_over_1_Å_at_the_start": {"Ni": 1}, "rise_in_the_cell's_pressure_on_insertion_GPa": 2.17, "estimated_change_at_a_relaxed_volume_eV": {"solution_energy": -0.1, "barrier": 0.0}, "at_the_top": {"neighbours": {"Nb": {"count": 6, "shortest_Å": 2.44, "mean_Å": 2.9}, "Ni": {"count": 6, "shortest_Å": 2.48, "mean_Å": 2.68}}, "charge_e": -0.67, "volume_Å³": 17.4, "moment_μB": 0.0, "cell's_moment_μB": 1.6, "atoms_near": "Nb -1.57 -1.87 0.09; Ni -1.87 0.57 1.52; Ni -0.47 1.97 -1.44; Ni 1.57 2.02 0.17; Nb 2.31 -1.01 0.52; Ni 1.21 0.82 2.27; Ni 0.84 -2.58 -0.61; Nb 1.88 0.82 -1.91; Nb -0.42 -1.26 -2.67; Ni -0.90 -1.23 2.70; Ni -2.56 -0.18 -1.94; Nb -2.71 1.80 -0.36; Nb -0.51 3.01 1.32; Ni 0.74 -2.88 1.86; Ni 2.05 -1.48 -2.50"}, "moving_most_across_the_top": "the guest", "at_the_end": {"neighbours": {"Nb": {"count": 7, "shortest_Å": 2.5, "mean_Å": 2.84}, "Ni": {"count": 5, "shortest_Å": 2.41, "mean_Å": 2.59}}, "charge_e": -0.87, "volume_Å³": 17.1, "moment_μB": 0.0, "cell's_moment_μB": 1.2}, "jump_Å": 2.02, "neighbours_left_behind": 5, "other_atoms_that_moved_over_1_Å": ["Ni 1.8", "Ni 1.5"], "band": [[0.0, 0.0], [0.4, 0.32], [0.8, 0.9], [1.2, 1.04], [1.6, 0.92], [1.8, 0.78], [2.0, 0.72]], "other_bands'_tops_eV": ["1.20", "1.59 (unfinished)", "1.74 (unfinished)", "2.52 (unfinished)", "2.79 (unfinished)"], "moved_with_spin": false, "rise_in_the_cell's_pressure_from_start_to_top_GPa": 0.04}}, {"cell": 3, "took_the_site_of_a_host_atom": "Ni", "solution_energy_eV": {"r²SCAN": -0.67, "PBEsol": -0.6, "RPBE": -0.63}, "barrier_eV": {"r²SCAN": 2.62, "PBEsol": 2.68, "RPBE": 2.5}, "top_over_the_element_eV": {"r²SCAN": 1.95, "PBEsol": 2.07, "RPBE": 1.87}, "end_over_start_eV": {"r²SCAN": 2.33, "PBEsol": 2.38, "RPBE": 2.2}, "log10_of_the_hop's_rate_per_s": {"100 °C": {"r²SCAN": -22.4, "PBEsol": -23.3, "RPBE": -20.8, "spread": 2.5}, "400 °C": {"r²SCAN": -6.4, "PBEsol": -6.9, "RPBE": -5.5, "spread": 1.4}}, "in_r²SCAN": {"start's_distance_from_the_void_Å": 1.6, "at_the_start": {"neighbours": {"Nb": {"count": 7, "shortest_Å": 2.56, "mean_Å": 2.77}, "Ni": {"count": 6, "shortest_Å": 2.65, "mean_Å": 2.84}}, "charge_e": -0.93, "volume_Å³": 18.1, "moment_μB": 0.0}, "host_atoms_displaced_over_1_Å_at_the_start": {"Ni": 2}, "rise_in_the_cell's_pressure_on_insertion_GPa": 1.89, "estimated_change_at_a_relaxed_volume_eV": {"solution_energy": -0.07, "barrier": -0.1}, "at_the_top": {"neighbours": {"Nb": {"count": 7, "shortest_Å": 2.51, "mean_Å": 2.96}, "Ni": {"count": 4, "shortest_Å": 2.48, "mean_Å": 2.6}}, "charge_e": -0.77, "volume_Å³": 19.0, "moment_μB": 0.0, "atoms_near": "Ni 1.73 1.30 -1.21; Nb 2.31 -0.79 0.55; Ni -1.70 -1.24 1.52; Nb -0.23 -2.20 -1.38; Ni -2.60 0.29 -0.11; Nb -0.85 2.23 -1.15; Ni 0.26 -2.50 0.96; Nb 0.34 -0.66 2.93; Ni 0.31 0.71 -3.09; Nb -0.93 2.53 1.85; Ni -2.42 -2.14 -0.57; Nb -1.97 -0.30 -2.68; Nb 2.13 -1.13 -2.34"}, "moving_most_across_the_top": "the guest", "at_the_end": {"neighbours": {"Nb": {"count": 5, "shortest_Å": 2.56, "mean_Å": 2.69}, "Ni": {"count": 6, "shortest_Å": 2.55, "mean_Å": 2.65}}, "charge_e": -0.77, "volume_Å³": 18.0, "moment_μB": 0.0}, "jump_Å": 2.49, "neighbours_left_behind": 8, "other_atoms_that_moved_over_1_Å": ["Nb 2.1", "Ni 1.3"], "band": [[0.0, 0.0], [0.0, 0.05], [0.1, 0.15], [0.5, 0.64], [0.8, 1.36], [0.9, 1.88], [1.3, 2.38], [1.6, 2.52], [1.9, 2.49], [2.3, 2.41], [2.5, 2.35]], "other_bands'_tops_eV": ["3.19 (unfinished)", "3.33 (unfinished)", "3.37 (unfinished)", "3.85 (unfinished)", "4.13 (unfinished)"], "moved_with_spin": false, "rise_in_the_cell's_pressure_from_start_to_top_GPa": 1.0}}], "run_times": ["a search for paths on the learned potential PET-MAD-S 1.6 (101 atoms): 3,747 s on 16 vCPUs (AMD EPYC).", "r²SCAN relaxations and elastic bands in our DFT code, for a guest in a void, 12 runs (101 atoms): 48 to 101 s each on one H200.", "searches for saddles and their ends with a learned potential, and not DFT, 6 runs (101 atoms): 89 to 178 s each on one shared H100.", "searches for lower electronic states, and single points in r²SCAN, PBEsol and RPBE, in our DFT code, 9 runs (100 to 101 atoms): 40 to 168 s each on one H200.", "r²SCAN relaxation of an element's crystal in our DFT code (2 atoms): 12 s on 8 vCPUs (AMD EPYC).", "PBEsol relaxation of an element's crystal in our DFT code (2 atoms): 9 s on 8 vCPUs (AMD EPYC).", "RPBE relaxation of an element's crystal in our DFT code (2 atoms): 8 s on 8 vCPUs (AMD EPYC)."]}